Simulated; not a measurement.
{"formula": "Pd5Te2", "space_group": "C2/m", "property": "relaxed structure and formation energy", "method": {"name": "r²SCAN", "program": "our DFT code", "known_error": "On compounds other than oxides and halides in our tests, it missed measured formation enthalpies by 0.06 eV per atom and volumes by 1.6% on average. Its competing phases and elements may have used any of our builds. Put on one zero, their energies agreed within 0.13 meV per atom in nine of ten, but about one magnetic run in fifty ended in another state."}, "notes": ["A learned potential took the relaxation's first steps, and DFT finished it. No distortion of lower symmetry was looked for, except any that an order of spins or orbitals brings, so the crystal may be unstable against one.", "The values with spin–orbit coupling rest on a further run, with no atom moved. All the others leave it out. In our tests on six compounds, our DFT code and VASP differed by 0.01 eV per atom on average in the coupling's effect on the formation energy.", "The hull is built from a list of measured and predicted phases of these elements, in the same method. Most of those were relaxed by a learned potential and then loosely by DFT, which in a few left the potential's cell as it was.", "In our tests the cohesive energies of 22 transition metals missed by 0.4 eV per atom on average, and a compound carries its elements' errors in proportion.", "The states at the Fermi level are averaged over about 0.1 eV.", "A label such as Pd1 counts that element's sites, in the structure's order.", "The formation energy is relative to fcc Pd (ferromagnetic in r²SCAN, unlike the real metal; the moments lower that metal by about 10 meV per Pd atom) and trigonal Te.", "Our list of phases has no other structure of this formula, so none was compared."], "values": {"formation_energy_eV_per_atom": -0.273, "energy_above_hull_meV_per_atom": 32, "cohesive_energy_eV_per_atom": 3.85, "band_gap_eV": 0.0, "states_at_fermi_level_per_eV_per_atom": 0.53, "unenhanced_sommerfeld_coefficient_mJ_per_K2_per_mol_of_atoms": 1.24, "density_g_per_cm3": 10.67, "volume_Å3_per_atom": 17.51, "magnetic_order": "none", "formation_energy_with_spin_orbit_eV_per_atom": -0.259, "band_gap_with_spin_orbit_eV": 0.0, "states_at_fermi_level_with_spin_orbit_per_eV_per_atom": 0.53, "dimensions_of_bonding": 3, "is_polar": false, "nearest_neighbours_Å": {"Pd–Te": 2.68}, "neighbours": {"Pd1": "4 Te (2 at 2.76 and 2 at 2.79 Å) and 8 Pd at 2.84 to 2.98 Å [PdTe₄ tetrahedron, angles 99 to 116°]", "Pd2": "5 Te at 2.75 to 3.21 Å and 6 Pd (2 at 2.82, 2 at 2.84 and 2 at 2.97 Å) [1 more Te at 3.82 Å]", "Pd3": "4 Te (1 at 2.69, 1 at 2.76 and 2 at 3.00 Å) and 7 Pd (4 at 2.90, 2 at 3.01 and 1 at 3.08 Å)", "Pd4": "4 Te at 2.68 to 2.90 Å and 8 Pd at 2.82 to 3.01 Å [PdTe₄ tetrahedron, angles 95 to 118°]", "Te1": "10 Pd at 2.68 to 3.00 Å", "Te2": "11 Pd at 2.69 to 3.21 Å"}, "lowest_mixture_of_other_formulas": [{"formula": "Pd3Te2", "space_group": "R32", "share_of_atoms": 0.51, "formation_energy_eV_per_atom": -0.398, "structure_is_from": "OQMD"}, {"formula": "Pd5Te", "space_group": "C2/m", "share_of_atoms": 0.49, "formation_energy_eV_per_atom": -0.208, "structure_is_by_analogy": true}], "energy_above_that_mixture_meV_per_atom": 32}, "structure": {"cell": {"a": 14.025, "b": 5.945, "c": 6.563, "beta": 116.35}, "sites": [["Pd", "4g", 0, 0.2493, 0], ["Pd", "4i", 0.1204, 0, 0.8248], ["Pd", "4i", 0.4114, 0, 0.5779], ["Pd", "8j", 0.2287, 0.2516, 0.2581], ["Te", "4i", 0.1096, 0, 0.3968], ["Te", "4i", 0.3733, 0, 0.1381]], "relaxed_in": "r²SCAN", "before_relaxation": {"source": "a calculated one from the Open Quantum Materials Database", "space_group": "C2/m", "cell": {"a": 14.125, "b": 5.875, "c": 6.708, "beta": 116.68}, "sites": [["Pd", "4g", 0, 0.2488, 0], ["Pd", "4i", 0.1272, 0, 0.8389], ["Pd", "4i", 0.4138, 0, 0.5762], ["Pd", "8j", 0.2266, 0.2518, 0.2647], ["Te", "4i", 0.1061, 0, 0.4023], ["Te", "4i", 0.3703, 0, 0.1357]]}}, "notes_on_the_results": {"notes": ["Through its 4 to 5 Te, each Pd shares faces with 0 to 2 Pd, edges with 7 to 11 Pd, and corners with 20 to 22 Pd (Pd–Te–Pd 64 to 178°).", "The relaxed crystal is itself among the listed phases, one from OQMD.", "No lower state came from starting with parallel spins."]}, "run_times": {"relaxation_and_ground_state": ["The learned potential PET-MAD, first guess at the structure, which DFT may not use (14 atoms): 15 s on 4 vCPUs (AMD EPYC).", "Our DFT code, r²SCAN single point, 4 runs (14 atoms): from 20 s (128 k-points, light settings) to 27 s (48 k-points, spin-polarised) on 4 vCPUs, summing to 93 s.", "Our DFT code, r²SCAN single point (14 atoms, 384 k-points): 12 s on 16 vCPUs (AMD EPYC).", "Our DFT code, r²SCAN relaxation (14 atoms, 147 k-points, 5 steps): 4 s on one H100 GPU.", "Our DFT code, r²SCAN relaxation (14 atoms, 384 k-points, 5 steps): 2.1 min on 4 vCPUs (Intel Xeon 6975P-C).", "Our DFT code, r²SCAN single point with band energies (14 atoms, 200 k-points, bands at 261 k-points): 2.2 min on 4 vCPUs (Intel Xeon Platinum 8259CL).", "Our DFT code, r²SCAN single point with density of states (14 atoms, 75 k-points, 600-point k-mesh for the density of states): 37 s on 4 vCPUs (Intel Xeon Platinum 8488C).", "Our DFT code, r²SCAN+SOC single point with density of states (14 atoms, 75 k-points, 600-point k-mesh for the density of states): 78 s on 16 vCPUs (AMD EPYC).", "Together these used 51 vCPU-minutes and 4 s of an H100."]}}